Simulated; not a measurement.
{"formula": "Cs2PbI4", "space_group": "C2/m", "property": "spin–orbit splittings at the band edges", "method": {"name": "r²SCAN with spin–orbit coupling", "program": "dft", "known_error": "In our tests on 11 semiconductors with no atom heavier than tellurium, r²SCAN's split-off energies were typically 5% under the measured ones (in Carrier and Wei, arXiv:cond-mat/0403409), while its gaps are usually too narrow, and its spin splittings have had only one test against measurement (Sakano et al., arXiv:1205.3005)."}, "notes": ["The bands, and so the gap, were made self-consistent with spin–orbit coupling, with no atom moved.", "The crystal has an inversion, which with time reversal keeps every level twofold, so no band's spins are split.", "Coordinates of k are in the reciprocal axes of the conventional cell.", "The remaining notes are on the crystal's structure and ground state.", "Without spin–orbit coupling, the gap in r²SCAN+rVV10 of a halide of Tl or Pb is typically about 10% too narrow.", "With spin–orbit coupling a gap in r²SCAN+rVV10 is usually too narrow, so it needn't be nearer the real one than the gap without."], "values": {"r²SCAN_gap_without_the_coupling_eV": 2.8, "r²SCAN_gap_with_the_coupling_eV": 2.17, "valence_top_at": "near k = (0, 0.3, 0.5)", "conduction_bottom_at": "zone-boundary point k = (1, 0, −0.5)", "valence_spin_splitting_meV": 0, "valence_spin_splitting_coefficient_α_eV_Å": 0, "conduction_spin_splitting_meV": 0, "conduction_spin_splitting_coefficient_α_eV_Å": 0}, "structure": {"cell": {"a": 14.594, "b": 4.865, "c": 10.219, "beta": 115.31}, "sites": [["Cs", "4i", 0.3429, 0, 0.3313], ["Pb", "2a", 0, 0, 0], ["I", "4i", 0.0642, 0, 0.3434], ["I", "4i", 0.3416, 0, 0.9491]], "relaxed_in": "r²SCAN+rVV10", "starting_structure": "a calculated one from the Alexandria database"}, "ground_state": {"method": "r²SCAN+rVV10", "program": "dft", "energy_above_hull_meV_per_atom": 20, "magnetic_order": "none"}, "notes_on_the_results": {"notes": ["Without the coupling, the conduction edge at the zone-boundary point k = (1, 0, 0) has three levels within 1.51 eV. With it, the second pair of levels there lies 1.46 eV higher than the first, and the third 2.13 eV higher. The closest fit to one threefold level has a split-off energy of 1.36 eV. That doesn't count as a value, since levels so far apart may be unrelated, and fit by chance.", "Without the coupling, the valence edge isn't a threefold level that lies clear of the other bands, so it gets no split-off energy."]}, "run_times": {"this_property": ["r²SCAN single point, 2 runs (7 atoms): 10 s (30 k-points) and 17 s (120 k-points) on 4 vCPUs (Intel Xeon).", "r²SCAN single point with band energies, 3 runs (7 atoms, 30 k-points): from 13 s (bands at 15 k-points) to 31 s (bands at 90 k-points) on 4 vCPUs (Intel Xeon), summing to 69 s.", "r²SCAN+SOC single point with band energies (7 atoms, 30 k-points, with a search for the band edges over many further k-points): 17 s on 16 vCPUs (Intel Xeon).", "Together these used 11 vCPU-minutes."]}}